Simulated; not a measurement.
{"formula": "Ti5ZnSn3", "space_group": "P6_3/mcm", "property": "orbital make-up of the electronic states", "method": {"name": "r²SCAN, with Löwdin's projections of the states", "program": "our DFT code", "known_error": "In our tests on 61 crystals, our DFT code and VASP agreed within 0.05 eV on a centre and 1 point on a share nine times in ten, but another choice of orbitals often changes a share by 10 to 60% of itself, and typically moves a centre by 0.1 eV, or by 0.3 for an early metal's d and 0.7 for a metal's p."}, "notes": ["Our DFT code projects the states on free atoms' orbitals, made orthogonal by Löwdin's method, and our own script averages over energy, so counts and shares are approximate.", "A shell's centre is the mean energy of the middle 80% of its filled states, over all its element's atoms, and its marks are the means around their 10% and 90% points. Its count includes its share of the bonds, so a formally empty shell has one too.", "In our tests against measurement (in arXiv:1505.05245 and arXiv:2007.11150), r²SCAN put the d states of Zn and Cd 1.6 to 3.2 eV too high.", "Energies are from the Fermi level, and states are counted down to −17 eV. A shell may have gaps between its marks, so its centre is a mean and needn't be a level. Weight in a distant band can pull a mark far out, and the centre too.", "Densities of states are of both spins, and are converged to about 5%, except beside narrow peaks and in dips. Those at the Fermi level are averaged over about 0.1 eV, so beside a steep edge they take in its tail.", "The rest of the states lies in shells that aren't named, such as most elements' outer s, or in no orbital, as between the atoms. Most metals' empty p shells aren't projected on, so their neighbours' counts and shares take in part of that weight.", "These states are calculated without spin–orbit coupling, which would split Sn 5p.", "The remaining notes are on the crystal's structure and ground state.", "r²SCAN can give a metal moments that are too large, or that the real one lacks, and can choose the wrong order."], "caution": "The crystal's structure or ground state is in some doubt; see the notes after the results.", "values": {"filled_shells": {"Ti 3d": {"electrons_per_atom": 3.0, "centre_eV": -1.41, "lower_mark_eV": -4.3, "upper_mark_eV": -0.2}, "Zn 3d": {"electrons_per_atom": 9.9, "centre_eV": -7.4, "lower_mark_eV": -7.8, "upper_mark_eV": -7.1}, "Sn 5s": {"electrons_per_atom": 1.4, "centre_eV": -7.95, "lower_mark_eV": -9.4, "upper_mark_eV": -4.8}, "Sn 5p": {"electrons_per_atom": 3.2, "centre_eV": -2.89, "lower_mark_eV": -5.6, "upper_mark_eV": -1.3}}, "states_at_the_fermi_level_per_eV_per_atom": 0.61, "mean_states_per_eV_per_atom_in_ranges_from_the_fermi_level": {"−1.5 to 0 eV": 0.82, "−0.3 to 0 eV": 0.86, "0 to 0.3 eV": 0.59, "0 to 1.5 eV": 0.9}, "shares_at_the_fermi_level_percent": {"Ti 3d": 88, "Sn 5p": 4, "the rest": 7}, "states_at_the_fermi_level_per_eV_per_atom_of_its_element": {"Ti 3d": 0.97, "Zn 3d": 0.014, "Sn 5s": 0.006, "Sn 5p": 0.081}}, "structure": {"cell": {"a": 8.188, "c": 5.585}, "sites": [["Ti", "4d", "1/3", "2/3", 0], ["Ti", "6g", 0.2698, 0, 0.25], ["Zn", "2b", 0, 0, 0], ["Sn", "6g", 0.6169, 0, 0.25]], "relaxed_in": "r²SCAN", "starting_structure": "a guess, made by putting other elements into another crystal's structure, and relaxing or resizing it with learned potentials"}, "ground_state": {"method": "r²SCAN", "program": "our DFT code", "energy_above_hull_meV_per_atom": 0, "magnetic_order": "antiferromagnetic", "kind_of_order_is_decided_in_this_method": false}, "notes_on_the_results": {"notes": ["Within 1.5 eV of the Fermi level the density of states, per eV and atom and averaged over about 0.1 eV, is highest (1.79) at the upper end of that range. Within 1.5 eV of the Fermi level it is lowest (0.58) at +0.45 eV.", "The remaining notes are on the crystal's structure and ground state.", "The magnetic order is undecided, since the lowest states are too close to rank with confidence."]}, "run_times": {"this_property": ["Our DFT code, r²SCAN single point with density of states, with its SCF unconverged (36 atoms, 105 k-points, 480-point k-mesh for the density of states, spin-polarised): 8.1 min on 16 vCPUs (Intel Xeon).", "Our DFT code, r²SCAN single point with density of states (36 atoms, 105 k-points, 480-point k-mesh for the density of states, spin-polarised): 5.3 min on 32 vCPUs (AMD EPYC).", "Together these used 5.0 vCPU-hours."]}}